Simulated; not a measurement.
{"formula": "ZrNi2Al5", "space_group": "I4/mmm", "property": "electric field gradients and quadrupole couplings", "method": {"name": "r²SCAN", "program": "our DFT code", "known_error": "In our tests on 74 crystals, 83 quadrupole couplings of various elements lay typically 10% from the measured ones, and within 25% four times in five, though small ones can be far off."}, "notes": ["The gradients are for atoms at rest. Vzz is the tensor's principal value of largest size. A coupling is the size of eQVzz/h, for the isotope's tabulated quadrupole moment Q (Stone, IAEA, INDC(NDS)-0833, 2021). A site's number counts its element's sites in the structure's order.", "The gradient at Ni is less sure than the known error says. In our repeats of gradients over 0.3 × 10²¹ V/m² that passed our other checks, our DFT code's and VASP's sizes differed by over a quarter at 17 of 48 sites of Ni and 12 of 44 of Ir, against 4% of all others."], "caution": "Some of these results are doubtful; see the notes after them.", "structure": {"cell": {"a": 3.999, "c": 14.469}, "sites": [["Zr", "2a", 0, 0, 0], ["Ni", "4e", 0, 0, 0.2395], ["Al", "2b", 0, 0, 0.5], ["Al", "8g", 0, 0.5, 0.1483]], "relaxed_in": "r²SCAN", "starting_structure": "a calculated one from the Materials Project"}, "values": {"sites": {"Zr": {"Vzz_1e21_V_per_m2": -1.55, "asymmetry": 0.0, "isotope": "91Zr", "quadrupole_coupling_size_MHz": 6.6, "highest_NQR_line_MHz": 1.98}, "Ni": {"Vzz_1e21_V_per_m2": -1.36, "asymmetry": 0.0, "isotope": "61Ni", "quadrupole_coupling_size_MHz": 5.33, "highest_NQR_line_MHz": 2.67}, "Al1": {"Vzz_1e21_V_per_m2": 3.03, "asymmetry": 0.0, "Vzz_axis": "along c", "isotope": "27Al", "quadrupole_coupling_size_MHz": 10.7, "highest_NQR_line_MHz": 3.22}, "Al2": {"Vzz_1e21_V_per_m2": 1.78, "asymmetry": 0.51, "Vzz_axis": "at right angles to c", "isotope": "27Al", "quadrupole_coupling_size_MHz": 6.3, "highest_NQR_line_MHz": 1.8}}}, "ground_state": {"method": "r²SCAN", "program": "our DFT code", "energy_above_hull_meV_per_atom": 3, "magnetic_order": "none"}, "notes_on_the_results": {"notes": ["By Löwdin's projections, Al1's p orbital along the axis of Vzz holds 0.59 electrons, and the two across it 0.76 each on average; Al2's p orbital along the axis of Vzz holds 0.72 electrons, and the two across it 0.81 each on average. These counts move charge from anions to cations, so they compare only between sites with like neighbours, and to about 0.03 electron. So small an imbalance says little about the gradient.", "At Zr and Ni, a coarser mesh of k-points may change the gradient by up to a quarter, or by 0.04 × 10²¹ V/m² where it is small."]}, "run_times": {"this_property": ["Our DFT code, r²SCAN single point with electric field gradients (8 atoms, 3,456 k-points): 10 s on 16 vCPUs (AMD EPYC).", "Our DFT code, r²SCAN single point with electric field gradients (8 atoms, 1,728 k-points): 23 s on 4 vCPUs (AMD EPYC).", "Our DFT code, r²SCAN single point (8 atoms, 800 k-points): 7 s on 4 vCPUs (AMD EPYC).", "Together these used 4.7 vCPU-minutes."]}}